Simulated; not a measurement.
{"formula": "CsK2CoO2", "space_group": "I4/mmm", "property": "Bader charges", "method": {"name": "r²SCAN, with Bader's analysis of the density", "program": "our DFT code", "known_error": "In our tests on over 100 crystals, our DFT code's and VASP's mean charges of an element differed by 0.01 e in the median, and by about 0.3 e at most, in perchlorates, where our DFT code's match a calculation with all the electrons."}, "notes": ["A Bader charge is not an oxidation state: in a salt it's usually smaller, and in an alloy it also counts how the atoms share the space.", "Our own script averages the atoms' charges, and gives any maximum of the density on a bond between two like atoms of a non-metal or metalloid to those atoms.", "The remaining notes are on the crystal's structure and ground state.", "r²SCAN can choose the wrong magnetic order, or give one to a crystal that really has none."], "caution": "The crystal's structure or ground state is in some doubt; see the notes after the results.", "structure": {"cell": {"a": 5.261, "c": 9.741}, "sites": [["Cs", "2a", 0, 0, 0], ["K", "4d", 0, 0.5, 0.25], ["Co", "2b", 0, 0, 0.5], ["O", "4e", 0, 0, 0.3212]], "relaxed_in": "r²SCAN", "starting_structure": "a calculated one from the Materials Project"}, "values": {"mean_charges_e": {"Cs": 0.72, "K": 0.8, "Co": 0.33, "O": -1.32}, "mean_basin_volumes_Å3": {"Cs": 35.8, "K": 19.3, "Co": 24.8, "O": 17.8}}, "ground_state": {"method": "r²SCAN", "program": "our DFT code", "energy_above_hull_meV_per_atom": 0, "magnetic_order": "antiferromagnetic"}, "notes_on_the_results": {"notes": ["The remaining notes are on the crystal's structure and ground state.", "In rougher runs, whose k-points may differ, another magnetic order has nearly the lowest one's energy, and a gap in r²SCAN that is about 0.3 eV narrower.", "Without a U, the gap in r²SCAN of a compound with moments on an open d shell can be several times too narrow."]}, "run_times": {"this_property": ["Our DFT code, r²SCAN single point with Bader charges (12 atoms, 144 k-points, spin-polarised): 54 s on 4 vCPUs (AMD EPYC)."]}}